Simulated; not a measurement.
{"film": "amorphous InGaZnO₄ (cooled at 3 K/ps)", "defect": "an oxygen vacancy", "method": "Plane-wave PAW DFT in VASP 6.6.1, with the potentials In_d, Ga_d_GW, Zn, O and H, at 450 eV, in a periodic amorphous cell of about 72 metal atoms, made self-consistent at the one k-point (¼, ¼, ¼). Each run begins with a rough one in PBEsol, which in a charged cell gives a BRMIX warning, as it starts from neutral atoms. Every run is a single point at a structure that r²SCAN relaxed in our DFT code, in a cell that a learned potential had quenched. A defect's structure is a minimum from a search about one site. It needn't be the lowest there, nor its charge the stable one. The cell has one defect for about 100 O, and a uniform background cancels any charge. Its O are matched to the perfect film's by the least movement, which also names any vacant site, and a distance from the defect is from the nearest of that site and its H. r²SCAN and LAK are meta-GGAs, and HSE06 is a screened hybrid. A shift is a core electron's binding energy, as XPS sees it, less its element's mean in the perfect cell. An initial-state shift has no hole, and is that of the depth of r²SCAN's 1s level, for the metals too. A shift with the hole comes from the cost in total energy of taking an electron from one atom's O 1s, In 3d, Ga 2p or Zn 2p shell and out of the cell, while the valence electrons relax, without spin, and the atoms and the other core electrons are held. That cost less the 1s level's depth is set against its mean over eight O, or two atoms of that metal, drawn at random from the perfect cell, and the difference is added to the initial-state shift. A defect's cell is aligned with the perfect one on the levels of the half of the atoms that lie furthest from the defect. The atoms described are any hydroxyl's O, the nearest metal to any H on metal and, where electrons are trapped, the nearby metal or pair of metals whose spheres gain most s electrons in r²SCAN. Beside an H, those must also match the metals that hold the electrons in our DFT code. If that leaves no O or no metal, the most changed one is added, which is that within 4 Å whose 1s level the defect moves most, up or down. In, Ga and Zn count as bonded to O within 2.65, 2.35 and 2.5 Å, and to H within 2.45, 2.2 and 2.25, and H to O within 1.3.", "film's_making": "The film is modelled by 8 cubic, periodic and stoichiometric cells of 168 atoms, with no surface and no hydrogen of their own. A learned potential cooled each from a melt, at 3 K/ps from 1,900 to 700 K, at no pressure. r²SCAN relaxed the cells to zero pressure, though a cube keeps a shear stress of about 1 GPa, and aged them: it put a vacancy (neutral, and +2) or a proton at each O, or a hydride beside each metal atom, relaxed, undid that and relaxed again, and kept any form that was over 0.04 eV lower with no O–O or metal–metal bond. A wider search can still find lower ones. A sputtered or ALD film isn't made so, and its structure may differ.", "known_errors": "An initial-state shift can have the wrong sign beside a defect: in our first 450 or so defects, r²SCAN's hole added 0.4 to 1.0 eV at a hydroxyl, and took 0.3 to 1.0 eV from a metal with trapped electrons, 0.2 ± 0.1 from a hydride's metal and 0.1 ± 0.2 from an O beside a vacancy. Beside a charged defect that was alone, with no free carriers, the shifts would be roughly 0.2 eV higher for each positive charge and lower for each negative one, which can be 100% of them, and that isn't added. The few drawn atoms leave the zero of the shifts with a hole unsure by about 0.04 eV, or 8% of a shift of 0.5 eV. In five defects' cells, a cutoff of 600 eV or four k-points moved r²SCAN's shifts by at most 0.01 eV, or 2% of their mean size. Between gases, such shifts were within about 5% of those of PySCF with all electrons, though each metal had only two or three gases. No larger cell was tried, and no second code has repeated a film.", "lab_check": "Against hydroxyls' measured O 1s shifts in eight crystalline hydroxides and oxyhydroxides, r²SCAN's were 14% (0.16 eV) off on average, mostly too small, which passes our bar of 25%. LAK's and HSE06's were 12% off. In amorphous InGaZnO₄, ZnGa₂O₄ and ZnAl₂O₄, seven separations of O 1s from a metal's line, less the same in that metal's own oxide, were 92% (0.23 eV) off in r²SCAN, which misses that bar, though the sources themselves scatter by 0.1 to 0.3 eV. The shifts of metal–metal bonds in GaSe and InSe had the right sign and were 33% too small, but are too few for a test. No shift at a vacancy or a hydride was checked.", "series": "XPS shifts: oxygen vacancies in amorphous InGaZnO₄ (cooled at 3 K/ps)", "cell": {"name": "cell 2, site 106, from a later search", "atoms_with_no_defect": "In24 Ga24 Zn24 O96", "side_Å": 12.95, "film's_density_g/cm³": 5.88}, "charge": "+2", "metals_about_the_vacant_site_in_the_perfect_film": "In2Zn2", "atoms_within_4_Å_of_the_defect_or_described_below,_by_their_numbers_in_this_cell,_xyz_in_Å": "the vacant site: 0.00 0.00 0.00; O 113: -0.91 -1.35 -0.27; O 154: 1.31 -0.08 1.06; Zn 60: -2.06 0.13 -0.60; In 18: -0.46 -1.26 1.73; In 22: 0.35 1.76 1.38; O 165: -1.34 1.92 -0.03; Zn 68: 2.49 -0.22 -0.41; Ga 36: 0.14 -2.32 -1.37; O 108: -1.01 0.57 2.60; O 119: 1.92 -1.87 -1.43; Zn 55: -1.10 2.33 -2.06; O 163: -2.24 0.83 -2.50; O 164: 2.91 1.29 -1.56; O 138: 0.73 2.63 -2.40; O 100: 1.50 3.31 0.47; O 124: -0.69 -2.17 -3.01; O 149: -2.28 -2.56 1.93", "about_this_form": ["The perfect film here is a lower form of the cell, to which the search for this defect led, though the drawn atoms are the first form's.", "The film doesn't go back once this defect is undone, so its changes include a lasting rearrangement."], "atoms": [{"line": "O 1s of atom 163", "is": "the most changed O within 4 Å", "neighbours_(and_how_many_O_each_metal_has)": "Zn at 1.94 Å (4 O), Zn at 2.03 Å (4 O), Zn at 2.11 Å (4 O), In at 2.13 Å (6 O)", "from_the_defect_Å": 3.46, "in_the_perfect_film": "Zn at 1.91 Å (4 O), Zn at 1.97 Å (4 O), In at 2.02 Å (6 O)", "moved_from_there_Å": 0.25, "initial-state_shift_in_r²SCAN_eV": -0.11, "of_which_the_change_from_the_perfect_film_eV": 0.62, "shift_with_the_hole_eV": {"r²SCAN": -0.24, "LAK": -0.26, "HSE06": -0.27}}, {"line": "In 3d of atom 22", "is": "the most changed metal within 4 Å", "neighbours": "O at 2.11, 2.13, 2.17, 2.20, 2.28 and 2.44 Å; nearest metal Zn at 3.05 Å", "from_the_defect_Å": 2.27, "in_the_perfect_film": "O at 2.11, 2.17, 2.17, 2.18 and 2.19 Å; nearest metal Zn at 2.94 Å", "moved_from_there_Å": 0.59, "initial-state_shift_in_r²SCAN_eV": 0.09, "of_which_the_change_from_the_perfect_film_eV": -0.46, "shift_with_the_hole_eV": {"r²SCAN": 0.04, "LAK": 0.09, "HSE06": 0.02}}], "other_atoms_within_4_Å": {"columns": "the atom (and its neighbours), its distance from the defect in Å, its initial-state shift in r²SCAN, and the change in that from the perfect film, in eV", "rows": ["O 113 (InGaZn, was In2Ga) 1.65 0.06 0.45", "O 154 (In2Zn, was In2Zn2) 1.69 -0.48 -0.40", "Zn 60 (4 O) 2.15 0.07 -0.07", "In 18 (5 O) 2.19 -0.07 -0.04", "O 165 (In2Zn2, was InZn3) 2.34 0.08 0.49", "Zn 68 (4 O) 2.54 0.31 0.16", "Ga 36 (4 O) 2.70 0.27 0.27", "O 108 (In3Zn) 2.84 0.02 -0.21", "O 119 (InGaZn2) 3.04 0.63 -0.01", "Zn 55 (4 O) 3.30 -0.44 0.33", "O 164 (Ga2Zn) 3.54 0.30 0.21", "O 138 (InGaZn) 3.64 -0.22 0.39", "O 100 (InGa2) 3.66 0.46 -0.04", "O 124 (In2GaZn) 3.78 0.39 0.22", "O 149 (In4, was In3) 3.93 -0.08 0.29"]}, "initial-state_shifts_in_r²SCAN_of_the_cell's_95_O": {"mean_change_from_the_perfect_film_of_the_11_within_4_Å_eV": 0.18, "greatest_eV": {"here": 1.21, "at_the_same_sites_in_the_perfect_film": 0.98}, "number_over_+0.8_eV": {"here": 4, "at_the_same_sites_in_the_perfect_film": 2}}, "rough_addition_to_the_shifts_beside_the_defect_if_it_were_alone,_with_no_background_or_free_carriers,_as_a_point_charge_in_the_film's_calculated_static_permittivity_eV": 0.4, "mean_seconds_for_one_hole_on_16_vCPUs,_with_the_last_two_starting_from_r²SCAN's_orbitals": {"the start in PBEsol": 255, "r²SCAN": 466, "LAK": 506, "HSE06": 2450}, "run_times": ["r²SCAN ground state, with core levels and field gradients, in VASP, 2 runs (167 to 168 atoms): 559 to 573 s each on 16 vCPUs (AMD EPYC, Intel Xeon).", "single points with a core hole in r²SCAN, then LAK, then HSE06, in VASP, 2 runs (167 atoms): 3,436 to 3,921 s each on 16 vCPUs (Intel Xeon).", "LAK ground state, with core levels and field gradients, in VASP (167 atoms): 778 s on 16 vCPUs (Intel Xeon).", "HSE06 ground state, with core levels and field gradients, in VASP (167 atoms): 2,979 s on 16 vCPUs (Intel Xeon)."]}